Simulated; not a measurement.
{"material": "amorphous SiO₂/largely crystalline HfO₂ with an oxide layer of 75% Mo and 25% Pb", "family": "dipole layers between amorphous silica and largely crystalline hafnia", "design": {"dopant": "Mo", "codopant": "Pb", "share": 25}, "added_cations_1e14_per_cm2": {"Mo": 5.44, "Pb": 1.81}, "method": "Learned potentials made this structure. NEP89 quenched the two films, and PET-MAD relaxed them, and then, with every mass set to 25 u, melted the middle of the stack at 5000 K, held it at 3200 K for 4.5 ps, cooled it to 1400 K in 9 ps and then to 100 K, and relaxed it. r²SCAN at 500 eV (PAW, Γ point, dipole correction) then relaxed it for up to 12 steps, towards 0.12 eV/Å. Atoms tagged 0 stayed where the potentials put them, and those tagged 2 moved as one body. The undoped stacks' and crystalline oxides' values were calculated beforehand in the DFT code, with the same PAW files. A threshold shift is the vacuum step of a blank, which is the same stack with a layer of HfO₂, less this stack's.", "check_against_measurements": "This method missed its check: for six elements, differences between mean shifts were 0.32 V off, where 0.25 was allowed and predicting no change gives 0.44. That supports a large change's direction, and not its size. The other quantities are unchecked. No measured shift was compared for Mo. No measured shift was compared for Pb.", "limits": "There is no silicon channel, gate metal or fixed charge, and the layer was put at the interface by hand. The potentials have no explicit long-range electrostatics. PET-MAD's energies favour large dipoles more than r²SCAN's do, so it probably exaggerates differences between layers. The slab's free faces can set its gap. The melt's height is fixed by an assumed volume for each oxide, which the added thickness mostly repeats.", "note": "This is one small glass. Its step scatters from glass to glass by 0.6 to 1.2 V, depending on the layer, so only the mean of many is a prediction. A state's shares are as the DFT code divides it among the atoms, and another division would give other shares.", "zero_of_the_shifts": "The blank only adds HfO₂ to HfO₂, which should shift nothing, yet its vacuum step lies 0.26 ± 0.05 V from that of the stack with no layer, for an unknown cause. So the zero of these shifts is unsure by about that much, and those from the blank were mostly more negative than the measured ones.", "threshold_shift_of_all_cells_V": {"mean": -0.467, "standard_error": 0.072, "cells": 124, "mean_from_the_stack_with_no_layer": -0.209}, "r2SCAN": {"vacuum_step_hafnia_less_silica_eV": -1.895, "slab_gap_eV": 2.781, "highest_filled_state_shares": {"Si": 0.02, "O": 0.96, "Hf": 0.01, "Mo": 0.01, "Pb": 0.0}, "lowest_empty_state_shares": {"Si": 0.0, "O": 0.39, "Hf": 0.04, "Mo": 0.57, "Pb": 0.0}, "threshold_shift_V": 0.522, "largest_force_left_eV_per_angstrom": 0.117, "dopants": {"Mo": {"effective_coordination_number": 3.94, "oxygen_bond_angstrom": 1.796, "share_of_its_oxygens_on_Si": 0.2, "share_of_its_oxygens_on_Hf": 0.4}, "Pb": {"effective_coordination_number": 4.47, "oxygen_bond_angstrom": 2.428, "share_of_its_oxygens_on_Si": 0.1, "share_of_its_oxygens_on_Hf": 0.3}}, "Si_O_Si_bridges": 45, "oxygens_on_one_Si": 6, "O_O_bonds": 0}, "structure_from_the_learned_potentials": {"cell_angstrom": [10.5, 10.5, 30.0], "elements": "Si Si Si O Si O Si O O O O Si Si Si Si O O Si O Si Si O O Si O Si O O Si O O Si O Si O Si Si O Si Si Si O O O O O O O O Si O O O O Si O O O O O O O O O O O O O O O O O O Hf Hf O O O O O O O O O Hf O O O O O O O O Hf O O O Hf O Hf O O Hf O Hf Hf Hf O O O Hf O O Hf Hf O O Hf O O Hf Hf O O O Hf Hf O O Hf Hf O Hf O O O O Hf Hf O O Hf O O O O O O Mo Pb O O Mo O O O Mo O O O O O O Pb O O Mo O Mo O Mo O", "tags": "1011110001110111010111011010011010000100011100000101010010010000010101112111121121112221222121112212112211222222221122221121211112112121121212211111111111111111111111111111", "positions_angstrom": [[3.16, 6.805, 11.003], [4.583, 10.281, 5.988], [5.912, 6.094, 10.922], [0.661, 9.137, 9.498], [9.249, 8.41, 14.186], [8.586, 3.981, 9.856], [7.96, 3.932, 8.374], [3.571, 0.845, 5.23], [2.392, 4.998, 7.492], [0.688, 1.497, 13.818], [6.023, 6.903, 9.531], [8.866, 6.545, 11.776], [2.43, 1.911, 5.747], [1.024, 0.013, 13.351], [5.054, 3.051, 10.339], [2.851, 0.377, 9.588], [4.439, 0.126, 7.591], [2.204, 3.934, 11.689], [9.932, 1.533, 7.246], [9.676, 3.736, 11.063], [7.817, 1.466, 11.143], [4.637, 6.727, 11.71], [4.771, 2.489, 8.768], [1.928, 9.74, 10.402], [5.666, 4.54, 10.537], [3.667, 1.329, 8.392], [3.28, 6.368, 9.45], [2.744, 3.464, 5.319], [8.448, 7.494, 6.545], [7.632, 0.344, 12.294], [1.35, 10.437, 11.758], [3.612, 7.319, 6.275], [2.303, 5.586, 11.67], [7.721, 10.218, 5.806], [0.664, 5.128, 5.626], [2.115, 6.365, 8.323], [6.062, 6.389, 8.013], [0.802, 3.493, 10.896], [2.249, 4.91, 5.867], [8.604, 1.15, 8.1], [9.87, 1.815, 5.642], [3.541, 3.187, 11.01], [9.37, 7.216, 13.132], [9.269, 7.454, 10.483], [9.361, 3.34, 5.305], [0.924, 1.578, 5.178], [7.606, 2.42, 7.915], [9.434, 7.773, 7.822], [8.337, 8.736, 5.504], [10.241, 7.791, 9.228], [4.711, 6.505, 7.153], [5.188, 2.453, 16.252], [7.852, 10.403, 7.419], [8.941, 2.486, 11.778], [9.651, 4.77, 6.048], [9.295, 4.494, 7.621], [0.72, 6.496, 9.089], [6.132, 10.405, 5.461], [3.072, 6.178, 5.219], [9.605, 5.124, 11.862], [4.128, 8.732, 5.689], [7.008, 7.414, 7.238], [8.808, 6.131, 5.714], [6.715, 4.896, 8.003], [2.352, 7.602, 7.284], [1.643, 8.92, 17.337], [8.712, 0.802, 5.063], [2.666, 8.365, 10.983], [2.51, 1.845, 7.374], [8.557, 0.928, 9.733], [7.244, 6.332, 11.804], [2.145, 3.484, 13.237], [8.659, 1.695, 24.864], [0.5, 3.496, 20.512], [8.749, 6.666, 20.752], [5.931, 3.444, 19.924], [9.003, 0.762, 18.706], [8.628, 3.445, 22.909], [5.521, 10.431, 14.336], [0.588, 10.391, 20.148], [0.974, 8.681, 24.937], [6.05, 0.799, 18.399], [3.782, 2.759, 18.609], [10.176, 2.559, 15.913], [4.783, 5.183, 23.394], [8.662, 8.687, 24.873], [8.626, 10.434, 22.917], [4.322, 6.78, 19.325], [5.903, 3.436, 23.097], [3.413, 1.687, 24.876], [8.631, 6.945, 22.908], [9.815, 1.878, 21.346], [0.658, 6.939, 23.108], [3.742, 3.312, 20.684], [7.026, 2.212, 14.147], [7.278, 5.328, 21.171], [3.414, 8.678, 24.864], [7.372, 6.936, 24.49], [2.092, 8.554, 20.833], [10.038, 5.191, 23.395], [7.254, 1.281, 21.037], [10.034, 5.238, 21.271], [7.367, 3.44, 24.49], [3.379, 6.916, 22.916], [5.895, 5.589, 19.564], [2.506, 0.02, 20.997], [10.039, 8.686, 23.406], [3.373, 10.44, 22.919], [3.374, 3.427, 22.91], [3.412, 5.174, 24.87], [10.039, 1.688, 23.402], [0.972, 1.689, 24.932], [0.969, 5.189, 24.928], [7.37, 10.438, 24.498], [0.702, 8.64, 19.089], [7.64, 2.866, 17.399], [0.651, 3.438, 23.111], [2.123, 10.434, 24.507], [6.223, 8.684, 24.921], [0.652, 10.436, 23.124], [9.656, 2.442, 17.801], [2.924, 6.683, 20.68], [6.218, 5.187, 24.919], [9.905, 5.869, 17.602], [8.659, 5.195, 24.86], [7.72, 3.231, 21.002], [5.703, 0.084, 20.327], [7.873, 0.336, 15.977], [4.515, 1.51, 21.31], [2.122, 6.93, 24.5], [7.641, 10.001, 17.762], [4.677, 9.122, 21.232], [4.782, 1.688, 23.399], [7.352, 9.488, 19.905], [6.22, 1.693, 24.923], [9.345, 8.572, 18.327], [2.016, 2.102, 20.83], [4.79, 8.682, 23.397], [9.022, 0.02, 20.671], [5.898, 10.437, 23.113], [9.503, 7.807, 15.693], [2.123, 3.434, 24.498], [5.904, 6.933, 23.099], [4.567, 5.172, 21.266], [9.629, 8.513, 21.171], [6.291, 2.09, 10.847], [4.195, 8.468, 16.073], [2.283, 9.932, 14.256], [5.893, 2.861, 17.71], [1.66, 5.358, 17.406], [9.0, 3.478, 19.562], [2.357, 2.83, 16.153], [1.162, 3.08, 14.869], [5.59, 4.673, 17.772], [0.755, 3.521, 18.549], [2.187, 4.697, 20.638], [7.12, 0.524, 14.199], [1.05, 1.122, 17.778], [3.39, 0.409, 16.504], [1.964, 7.324, 15.134], [7.053, 8.259, 16.964], [0.725, 4.738, 15.069], [1.326, 6.759, 19.316], [6.054, 7.615, 14.92], [7.739, 8.948, 14.14], [3.355, 0.193, 19.189], [2.776, 1.339, 17.778], [7.606, 5.852, 16.141], [2.533, 8.806, 15.73], [7.676, 6.525, 18.998], [8.578, 6.906, 17.075], [10.297, 9.553, 13.794]]}, "structure_after_r2SCAN": {"cell_angstrom": [10.5, 10.5, 30.0], "elements": "Si Si Si O Si O Si O O O O Si Si Si Si O O Si O Si Si O O Si O Si O O Si O O Si O Si O Si Si O Si Si Si O O O O O O O O Si O O O O Si O O O O O O O O O O O O O O O O O O Hf Hf O O O O O O O O O Hf O O O O O O O O Hf O O O Hf O Hf O O Hf O Hf Hf Hf O O O Hf O O Hf Hf O O Hf O O Hf Hf O O O Hf Hf O O Hf Hf O Hf O O O O Hf Hf O O Hf O O O O O O Mo Pb O O Mo O O O Mo O O O O O O Pb O O Mo O Mo O Mo O", "tags": "1011110001110111010111011010011010000100011100000101010010010000010101112111121121112221222121112212112211222222221122221121211112112121121212211111111111111111111111111111", "positions_angstrom": [[3.135, 6.88, 10.98], [4.583, 10.281, 5.988], [5.886, 6.153, 10.912], [0.653, 9.136, 9.438], [9.084, 8.61, 14.0], [8.553, 4.026, 9.861], [7.96, 3.932, 8.374], [3.571, 0.845, 5.23], [2.392, 4.998, 7.492], [0.531, 1.703, 13.594], [6.016, 6.94, 9.517], [8.833, 6.595, 11.756], [2.43, 1.911, 5.747], [0.842, 0.198, 13.174], [5.031, 3.115, 10.305], [2.851, 0.392, 9.568], [4.439, 0.126, 7.591], [2.185, 4.011, 11.607], [9.932, 1.533, 7.246], [9.648, 3.795, 11.056], [7.801, 1.55, 11.072], [4.613, 6.808, 11.693], [4.771, 2.489, 8.768], [1.886, 9.781, 10.345], [5.619, 4.606, 10.532], [3.667, 1.329, 8.392], [3.286, 6.425, 9.439], [2.744, 3.464, 5.319], [8.448, 7.494, 6.545], [7.559, 0.387, 12.167], [1.223, 10.553, 11.608], [3.612, 7.319, 6.275], [2.271, 5.659, 11.624], [7.721, 10.218, 5.806], [0.664, 5.128, 5.626], [2.115, 6.365, 8.323], [6.062, 6.389, 8.013], [0.768, 3.573, 10.85], [2.249, 4.91, 5.867], [8.604, 1.15, 8.1], [9.87, 1.815, 5.642], [3.506, 3.252, 10.941], [9.354, 7.347, 13.06], [9.244, 7.454, 10.44], [9.361, 3.34, 5.305], [0.924, 1.578, 5.178], [7.606, 2.42, 7.915], [9.434, 7.773, 7.822], [8.337, 8.736, 5.504], [10.242, 7.785, 9.209], [4.711, 6.505, 7.153], [4.821, 2.862, 15.898], [7.852, 10.403, 7.419], [8.916, 2.537, 11.768], [9.651, 4.77, 6.048], [9.295, 4.494, 7.621], [0.721, 6.487, 9.093], [6.132, 10.405, 5.461], [3.072, 6.178, 5.219], [9.552, 5.165, 11.882], [4.128, 8.732, 5.689], [7.008, 7.414, 7.238], [8.808, 6.131, 5.714], [6.715, 4.896, 8.003], [2.352, 7.602, 7.284], [1.347, 9.281, 17.118], [8.712, 0.802, 5.063], [2.625, 8.431, 10.987], [2.51, 1.845, 7.374], [8.584, 0.963, 9.724], [7.21, 6.395, 11.801], [2.146, 3.576, 13.156], [8.297, 2.146, 24.509], [0.131, 3.928, 20.171], [8.383, 7.094, 20.381], [5.575, 3.889, 19.567], [8.632, 1.17, 18.357], [8.267, 3.897, 22.555], [5.265, 10.275, 14.031], [0.225, 10.841, 19.828], [0.612, 9.132, 24.582], [5.727, 1.25, 18.03], [3.478, 3.16, 18.282], [9.921, 2.781, 15.623], [4.421, 5.634, 23.039], [8.3, 9.139, 24.518], [8.264, 10.886, 22.563], [3.927, 7.179, 18.94], [5.541, 3.888, 22.742], [3.051, 2.139, 24.521], [8.27, 7.396, 22.553], [9.448, 2.318, 21.0], [0.297, 7.391, 22.753], [3.383, 3.751, 20.318], [6.409, 2.242, 13.716], [6.915, 5.773, 20.817], [3.052, 9.13, 24.509], [7.011, 7.388, 24.135], [1.748, 8.998, 20.519], [9.677, 5.643, 23.04], [6.882, 1.717, 20.671], [9.673, 5.681, 20.92], [7.005, 3.892, 24.135], [3.018, 7.368, 22.561], [5.52, 6.021, 19.194], [2.137, 0.479, 20.655], [9.677, 9.138, 23.052], [3.011, 10.891, 22.564], [3.012, 3.879, 22.555], [3.05, 5.626, 24.515], [9.677, 2.14, 23.047], [0.61, 2.14, 24.577], [0.607, 5.64, 24.573], [7.008, 10.89, 24.143], [0.329, 9.06, 18.833], [7.306, 3.284, 16.979], [0.289, 3.89, 22.756], [1.762, 10.886, 24.152], [5.861, 9.136, 24.567], [0.29, 10.887, 22.769], [9.272, 2.83, 17.467], [2.576, 7.122, 20.339], [5.856, 5.639, 24.564], [9.473, 6.234, 17.544], [8.297, 5.647, 24.506], [7.332, 3.67, 20.66], [5.299, 0.526, 19.958], [7.56, 0.628, 15.644], [4.173, 1.971, 20.975], [1.76, 7.382, 24.146], [7.301, 10.338, 17.471], [4.353, 9.535, 20.903], [4.42, 2.14, 23.045], [6.962, 9.926, 19.56], [5.858, 2.145, 24.568], [8.981, 9.012, 18.056], [1.662, 2.546, 20.491], [4.428, 9.134, 23.042], [8.645, 0.465, 20.328], [5.536, 10.889, 22.758], [9.357, 8.136, 15.55], [1.761, 3.886, 24.144], [5.543, 7.384, 22.744], [4.208, 5.618, 20.914], [9.272, 8.949, 20.823], [6.296, 2.18, 10.781], [3.956, 8.711, 16.012], [2.087, 10.096, 14.069], [5.56, 3.262, 17.342], [1.238, 5.788, 17.125], [8.609, 3.897, 19.225], [2.076, 3.194, 16.006], [0.936, 3.299, 14.625], [5.276, 5.078, 17.403], [0.375, 3.881, 18.22], [1.83, 5.121, 20.268], [6.787, 0.608, 13.925], [0.774, 1.445, 17.499], [3.114, 0.709, 16.226], [1.751, 7.531, 15.042], [6.759, 8.589, 16.642], [0.417, 4.927, 14.621], [0.971, 7.185, 19.029], [5.696, 7.896, 14.545], [7.55, 9.04, 13.908], [3.102, 0.62, 18.914], [2.476, 1.731, 17.425], [7.408, 6.213, 15.726], [2.317, 9.045, 15.593], [7.253, 6.988, 18.662], [8.234, 7.27, 16.784], [10.066, 9.806, 13.593]]}, "run_times": ["melt and quench of 2 cells with the learned potential PET-MAD, 64 runs (172 atoms): 2,298 to 9,386 s each on 4 vCPUs (AMD EPYC, Intel Xeon).", "r²SCAN relaxation, 128 runs (172 atoms): 112 to 1,208 s each on 16 vCPUs (AMD EPYC, Intel Xeon).", "HSE06 single point, 4 runs (172 atoms): 526 to 946 s each on 16 vCPUs (AMD EPYC, Intel Xeon)."]}